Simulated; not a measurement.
{"material": "amorphous Si₆₂B₃₈ oxynitride with 30% N", "nominal_atomic_percent": {"B": 14.76, "N": 18.34, "O": 42.8, "Si": 24.09}, "how_its_cells_were_made": "The learned potential PET-MAD-S 1.6 cooled 6 melts of about 102 atoms (starting temperature 4200 to 4400 K) at 110 to 120 K/ps, with its pressure corrected to DFT's, to 45% of their starting temperature, and then to 300 K in a few ps. VASP, in r²SCAN+rVV10 without spin, then relaxed each glass's atoms and volume at 0 K. Springs kept the hot anions from pairing. So fast a quench leaves more disorder than a real glass has, and the composition may really crystallise or unmix.", "caution": "Some of these results are doubtful; see the notes after them.", "cells": 6, "density": {"method": "The volume that VASP's r²SCAN+rVV10 gave after the learned potential's quench.", "known_error": "It was 4% from the measured density (root mean square) in 45 oxide glasses and dense films.", "caution": "Some of these results are doubtful; see the notes after them.", "g_per_cm3": 2.31, "notes_on_the_results": {"caution": ["In cell 2, 7.5% of the volume lies over 2.2 Å from any atom, where another cell of this glass has 1%. Such holes can put the density, the conductivity and the dielectric constants far under a dense film's."]}}, "thermal_conductivity": {"method": "Calculated by the harmonic theory of Allen and Feldman, in r²SCAN+rVV10 without spin, by our plane-wave PAW DFT code. That relaxed each cell's atoms again at its volume, to 0.003 eV/Å, and found its force constants by perturbation theory, at 500 eV and Γ. They were interpolated to 4×4×4 wavevectors, with the long-ranged forces of the Born charges. A mode's diffusivity sums its couplings to the others by the heat flux, and we gave that sum's delta function a Gaussian's standard deviation of 1.7 to 1.9 meV, which is four spacings of the lower half of the modes. The modes have Bose–Einstein statistics, and the structure is frozen at every temperature. Anharmonicity, the long free paths of sound waves, any electrons' heat and a film's interfaces are left out.", "known_error": "It usually reads low, and it failed its check on films. For about 55 bulk oxide glasses at room temperature, it gave a median 0.8 of the measured value, and 0.65 to 1.1 for eight in ten. About a quarter of those were measured as diffusivities, which we multiplied by our own heat capacities. For 19 oxide and nitride films the median was 0.8 too, but that range was 0.5 to 1.6, and it predicted the changes between one laboratory's films no better than assuming none. In–Zn and In–Ga–Zn oxides read 0.45 to 0.75, and no oxide of Hf or Zr could be checked. Other temperatures are nearly unchecked, and the cold values can be much lower still, as Si₃N₄'s was at 100 K.", "numerical_tests": "In tests on three to fourteen oxide cells each, other k-points, a higher cutoff or HSE06 moved the value at 300 K by under 2%. Twice the atoms moved Al₂O₃'s by 2%, and SiO₂'s by −1 ± 8%. VASP's force constants, with our own sum, agreed within 3% in two cells.", "at_300_k_w_per_m_k": 0.899, "its_standard_error_over_the_cells": 0.03, "by_cell_at_300_k_w_per_m_k": {"1": 0.858, "2": 0.788, "3": 0.964, "4": 0.908, "5": 0.944, "6": 0.931}, "thermal_diffusivity_at_300_k_mm2_per_s": 0.51, "by_temperature_w_per_m_k": {"100 K": 0.397, "150 K": 0.58, "200 K": 0.716, "250 K": 0.819, "300 K": 0.899, "400 K": 1.01, "500 K": 1.08, "600 K": 1.13}}, "minimum_thermal_conductivity": {"method": "Cahill and Pohl's formula, for comparison, with the speeds of sound from Voigt's averages of VASP's r²SCAN+rVV10 elastic constants. For those a learned potential proposed how the ions follow a strain.", "known_error": "For about 75 oxides and nitrides, the value at 300 K was a median 1.0 times the measured one, and 0.7 to 1.6 for eight in ten. Such cells' Young's moduli average about a fifth under the measured ones, so the speeds are probably a tenth low.", "longitudinal_and_transverse_speeds_km_per_s": [6.89, 3.96], "at_300_k_w_per_m_k": 1.2, "at_high_temperature_w_per_m_k": 1.5}, "thermodynamics": {"method": "Our harmonic sums over the same r²SCAN+rVV10 modes of our DFT code, at constant volume.", "known_error": "They weren't checked against measurements. They leave out anharmonicity, expansion, the glass transition and the configurational entropy.", "heat_capacity_j_per_g_k": {"100 K": 0.243, "150 K": 0.398, "200 K": 0.536, "250 K": 0.657, "300 K": 0.762, "400 K": 0.928, "500 K": 1.05, "600 K": 1.13}, "vibrational_entropy_at_300_k_j_per_k_and_mole_of_atoms": 11.9, "zero_point_energy_mev_per_atom": 117.0}, "vibrations": {"method": "Our sums over the same harmonic r²SCAN+rVV10 modes and Allen–Feldman diffusivities of our DFT code, with the cells pooled. A participation ratio is 1 where all atoms share a mode's energy equally.", "known_error": "They weren't checked against measurements. In four cells of various glasses, VASP's wavenumbers agreed within about 5 cm⁻¹ (root mean square). So small a cell describes the lowest band poorly, and overstates a localised mode's participation ratio.", "columns": ["per cent of the modes", "their mean diffusivity in mm²/s", "per cent of the conductivity at 300 K", "their mean participation ratio at Γ", "per cent of the infrared intensity at Γ, by the Born charges of every cell"], "by_wavenumber_per_cm": {"0 to 100": [4.0, 0.949, 13.7, 0.38, 0.0], "100 to 200": [9.8, 0.724, 24.6, 0.42, 0.2], "200 to 300": [10.6, 0.609, 20.6, 0.43, 0.6], "300 to 400": [11.3, 0.502, 16.3, 0.45, 2.4], "400 to 500": [10.3, 0.399, 10.3, 0.43, 5.3], "500 to 600": [6.4, 0.317, 4.3, 0.38, 3.0], "600 to 700": [8.0, 0.288, 3.9, 0.28, 3.3], "700 to 800": [6.9, 0.287, 2.7, 0.32, 4.9], "800 to 900": [6.1, 0.19, 1.2, 0.24, 10.0], "900 to 1000": [5.9, 0.159, 0.8, 0.18, 14.0], "1000 to 1100": [6.2, 0.181, 0.7, 0.17, 15.3], "1100 to 1200": [4.8, 0.187, 0.4, 0.14, 11.7], "1200 to 1300": [3.4, 0.191, 0.2, 0.12, 8.1], "1300 to 1400": [3.0, 0.226, 0.2, 0.09, 10.1], "1400 to 1500": [2.2, 0.237, 0.1, 0.08, 7.3], "1500 to 1600": [0.3, 0.124, 0.0, 0.05, 0.7], "1600 to 1700": [0.1, 0.041, 0.0, 0.02, 0.2], "1800 to 1900": [0.1, 0.095, 0.0, 0.03, 0.6], "1900 to 2000": [0.4, 0.042, 0.0, 0.02, 2.3]}}, "dielectric_response": {"method": "Perturbation theory in r²SCAN+rVV10 by our DFT code, on a shifted 2×2×2 mesh, with the ions' part from the harmonic modes at Γ. One soft mode can dominate that part in a cell, so these are medians over every cell.", "known_error": "These weren't themselves checked against measurements. In 356 oxide cells both constants were a median 2% above those of a method in VASP, whose static constant erred by about 25% against measured oxides. That one was 1.6 to 1.8 times too high for five of nine films with much La or Zr, and only 0.4 to 0.6 of the four highest measured constants, those of Nb₂O₅, SrTa₂O₆, LaLuO₃ and a bismuth borate.", "electronic_dielectric_constant": 2.59, "static_dielectric_constant": 4.72, "mean_born_charges_e": {"B": 2.14, "N": -1.99, "O": -1.7, "Si": 3.24}}, "notes_on_the_results": {"caution": ["In these cells, as last relaxed in r²SCAN+rVV10 by our DFT code, boron has only two neighbours within 2 Å at 9 of 90 sites. The learned potential's fast quench often leaves such atoms, which a real glass needn't have. In r²SCAN+rVV10, cells with them typically have a harmonic mode at 1,800 to 2,100 cm⁻¹, which cells without them lack."]}, "run_times": ["r²SCAN+rVV10 relaxation, perturbation theory with a field and Allen–Feldman sums in our DFT code, 6 runs (98 to 103 atoms): 324 to 405 s each on 16 vCPUs (AMD EPYC)."]}